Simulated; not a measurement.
{"material": "amorphous SiO₂/largely crystalline HfO₂ with an oxide layer of 50% Gd and 50% La", "family": "dipole layers between amorphous silica and largely crystalline hafnia", "design": {"dopant": "La", "codopant": "Gd", "share": 50}, "added_cations_1e14_per_cm2": {"Gd": 3.63, "La": 3.63}, "method": "Learned potentials made this structure. NEP89 quenched the two films, and PET-MAD relaxed them, and then, with every mass set to 25 u, melted the middle of the stack at 5000 K, held it at 3200 K for 4.5 ps, cooled it to 1400 K in 9 ps and then to 100 K, and relaxed it. r²SCAN in VASP at 420 eV (PAW, Γ point, dipole correction) then relaxed it for up to 12 steps, towards 0.12 eV/Å. Atoms tagged 0 stayed where the potentials put them, and those tagged 2 moved as one body. A threshold shift is the vacuum step of a blank, which is the same stack with a layer of HfO₂, less this stack's. The learned potential is poor for open 4f shells, so it melted Y in place of Gd, and only the DFT relaxation tells the two apart. There Gd is trivalent, with its 4f electrons held in the core, so their levels are left out of the gap. Our DFT code has no PAW file of Eu, Gd or Yb with 4f in the core, so VASP calculated these cells. The undoped ones are our DFT code's.", "check_against_measurements": "This method missed its check: for six elements, differences between mean shifts were 0.32 V off, where 0.25 was allowed and predicting no change gives 0.44. That supports a large change's direction, and not its size. The other quantities are unchecked. Measured with Gd alone, in other stacks: about −0.35 V from a cap of unknown dose, though +0.11 V without the gate's silicon overlayer (Caraveo-Frescas et al., Applied Physics Letters, 2012).", "limits": "There is no silicon channel, gate metal or fixed charge, and the layer was put at the interface by hand. The potentials have no explicit long-range electrostatics. PET-MAD's energies favour large dipoles more than r²SCAN's do, so it probably exaggerates differences between layers. The slab's free faces can set its gap. The melt's height is fixed by an assumed volume for each oxide, which the added thickness mostly repeats.", "note": "This is one small glass. Its step scatters from glass to glass by 0.6 to 1.2 V, depending on the layer, so only the mean of many is a prediction. A state's shares are of its weight inside VASP's PAW spheres, and another division would give other shares.", "zero_of_the_shifts": "The blank only adds HfO₂ to HfO₂, which should shift nothing, yet its vacuum step lies 0.26 ± 0.05 V from that of the stack with no layer, for an unknown cause. So the zero of these shifts is unsure by about that much, and those from the blank were mostly more negative than the measured ones.", "threshold_shift_of_all_cells_V": {"mean": -0.617, "standard_error": 0.077, "cells": 128, "mean_from_the_stack_with_no_layer": -0.352}, "r2SCAN": {"vacuum_step_hafnia_less_silica_eV": -1.92, "slab_gap_eV": 4.134, "highest_filled_state_shares": {"Si": 0.01, "O": 0.93, "Hf": 0.0, "La": 0.0, "Gd": 0.05}, "lowest_empty_state_shares": {"Si": 0.0, "O": 0.15, "Hf": 0.85, "La": 0.0, "Gd": 0.0}, "threshold_shift_V": 0.068, "largest_force_left_eV_per_angstrom": 0.226, "dopants": {"Gd": {"effective_coordination_number": 4.65, "oxygen_bond_angstrom": 2.241, "share_of_its_oxygens_on_Si": 0.61, "share_of_its_oxygens_on_Hf": 0.22}, "La": {"effective_coordination_number": 4.74, "oxygen_bond_angstrom": 2.406, "share_of_its_oxygens_on_Si": 0.29, "share_of_its_oxygens_on_Hf": 0.5}}, "Si_O_Si_bridges": 42, "oxygens_on_one_Si": 12, "O_O_bonds": 0}, "structure_from_the_learned_potentials": {"cell_angstrom": [10.5, 10.5, 29.0], "elements": "Si Si Si O O O O O Si O O O O O O O O O Si O Si O O O Si O O O O O Si O Si O O Si Si O Si Si Si O O O Si O O O Si O O Si O Si Si O O O O O O O O Si O O O Si Si O Si Si Hf O O Hf Hf O Hf O O O O O O Hf O Hf O Hf Hf O O Hf Hf O O O O Hf O O Hf O O O O Hf Hf Hf O Hf O O O O O Hf O O O O O Hf O Hf Hf O Hf O O O Hf O Hf O O O O O Hf O O O La O O La O Gd O O La La O Gd Gd Gd O O O O O O", "tags": "10100011001001011011010010101011010110001111011001101101000110010101100012212221222112122222121212221112112111221111212111212122111122222121112111111111111111111111", "positions_angstrom": [[4.214, 8.236, 11.958], [5.356, 6.507, 5.686], [5.561, 1.561, 8.999], [4.18, 5.397, 5.526], [1.628, 4.806, 5.454], [1.114, 8.47, 7.621], [4.922, 2.322, 10.268], [3.026, 5.682, 12.711], [8.049, 5.33, 5.898], [6.78, 2.412, 8.351], [0.584, 2.087, 12.44], [6.089, 2.103, 5.834], [2.906, 4.525, 7.75], [0.795, 4.411, 11.659], [0.042, 10.028, 5.822], [8.434, 2.235, 12.348], [5.071, 6.878, 11.775], [6.75, 5.894, 5.093], [2.803, 5.622, 8.968], [3.052, 2.798, 12.08], [1.043, 8.726, 6.028], [5.608, 8.122, 9.502], [2.514, 9.02, 5.469], [9.442, 9.755, 8.155], [0.841, 1.408, 9.291], [4.476, 9.098, 7.373], [3.043, 8.446, 10.822], [7.927, 3.803, 6.407], [2.168, 10.413, 12.221], [8.487, 1.21, 6.604], [0.168, 5.552, 10.696], [1.991, 0.262, 9.557], [0.017, 8.71, 8.778], [10.21, 6.642, 11.739], [3.513, 2.834, 5.813], [1.557, 3.028, 11.507], [9.677, 1.393, 11.811], [0.571, 7.324, 5.368], [4.574, 1.642, 6.186], [4.758, 7.742, 8.207], [4.667, 2.781, 11.782], [9.982, 1.247, 10.216], [6.153, 0.17, 9.505], [8.113, 0.889, 18.206], [0.358, 5.767, 5.807], [1.542, 2.736, 9.897], [0.529, 8.986, 10.33], [5.62, 6.753, 7.269], [9.351, 6.058, 8.333], [1.396, 5.934, 9.679], [9.439, 5.076, 9.648], [4.083, 9.208, 5.792], [3.801, 5.134, 10.162], [0.111, 7.889, 15.7], [9.804, 0.37, 7.026], [9.55, 7.471, 9.043], [4.896, 7.964, 5.067], [0.142, 5.61, 7.428], [4.504, 1.344, 7.791], [9.764, 10.493, 12.602], [0.243, 6.353, 15.172], [0.369, 1.413, 7.73], [4.37, 0.25, 5.368], [4.233, 5.492, 11.69], [9.456, 5.36, 5.072], [3.623, 7.726, 16.199], [3.315, 7.041, 8.373], [1.967, 9.683, 10.805], [6.267, 9.33, 10.379], [8.207, 6.273, 7.219], [3.06, 4.377, 6.126], [7.349, 2.369, 6.815], [7.672, 9.299, 15.445], [9.929, 5.108, 23.876], [6.432, 7.915, 23.932], [8.006, 10.162, 19.853], [1.182, 9.066, 23.501], [9.931, 10.358, 23.878], [8.18, 3.816, 23.505], [1.183, 5.815, 18.214], [1.181, 7.596, 22.11], [1.179, 5.072, 21.918], [2.93, 5.109, 23.872], [9.235, 8.291, 16.483], [5.115, 0.607, 17.936], [2.931, 1.233, 22.402], [2.989, 3.727, 19.319], [8.183, 9.065, 23.505], [6.428, 2.666, 23.933], [6.43, 1.229, 22.407], [1.18, 3.816, 23.5], [8.178, 2.345, 22.119], [6.287, 3.7, 19.712], [2.932, 6.482, 22.402], [8.134, 4.96, 19.685], [4.689, 10.322, 21.92], [6.374, 1.128, 20.227], [2.932, 7.919, 23.928], [4.686, 5.073, 21.92], [4.681, 3.816, 23.503], [2.963, 6.218, 20.257], [9.914, 0.97, 20.268], [1.112, 10.239, 19.774], [8.181, 7.595, 22.116], [1.474, 8.31, 19.402], [9.569, 9.055, 19.381], [8.18, 5.069, 21.922], [2.787, 7.264, 18.154], [10.161, 7.385, 18.538], [4.809, 9.322, 16.675], [4.683, 7.597, 22.114], [9.928, 1.23, 22.405], [9.912, 6.224, 20.267], [5.203, 3.275, 17.125], [5.24, 9.504, 11.709], [6.5, 6.103, 20.262], [8.18, 10.32, 21.923], [6.456, 2.248, 18.35], [6.43, 5.106, 23.879], [10.171, 3.644, 19.592], [6.4, 8.289, 16.709], [5.305, 1.795, 12.893], [1.179, 10.322, 21.918], [9.848, 2.07, 18.354], [9.934, 7.918, 23.928], [4.792, 10.228, 19.792], [4.684, 9.066, 23.503], [1.178, 2.345, 22.111], [1.35, 4.742, 19.868], [3.333, 4.831, 15.614], [6.423, 9.057, 19.816], [1.107, 7.989, 16.996], [6.432, 6.48, 22.406], [4.681, 2.347, 22.113], [9.93, 6.481, 22.404], [6.431, 10.356, 23.881], [2.932, 10.359, 23.871], [7.939, 8.232, 13.938], [2.929, 2.668, 23.926], [0.985, 0.86, 18.13], [4.708, 5.009, 19.804], [2.92, 0.595, 20.249], [9.931, 2.668, 23.93], [8.639, 6.048, 18.046], [5.412, 5.383, 16.076], [5.232, 4.266, 12.11], [8.154, 3.442, 18.033], [9.258, 4.664, 16.133], [3.679, 8.405, 13.475], [2.45, 6.65, 14.456], [0.614, 8.829, 14.503], [4.461, 5.994, 18.111], [0.465, 0.651, 14.563], [2.872, 2.789, 16.888], [3.915, 8.903, 18.54], [7.21, 2.066, 14.07], [9.208, 8.423, 12.175], [3.932, 0.193, 13.591], [2.748, 1.045, 15.229], [7.72, 9.017, 10.849], [0.138, 2.864, 16.615], [7.36, 3.97, 15.109], [8.534, 0.624, 15.137], [5.706, 10.307, 15.094]]}, "structure_after_r2SCAN": {"cell_angstrom": [10.5, 10.5, 29.0], "elements": "Si Si Si O O O O O Si O O O O O O O O O Si O Si O O O Si O O O O O Si O Si O O Si Si O Si Si Si O O O Si O O O Si O O Si O Si Si O O O O O O O O Si O O O Si Si O Si Si Hf O O Hf Hf O Hf O O O O O O Hf O Hf O Hf Hf O O Hf Hf O O O O Hf O O Hf O O O O Hf Hf Hf O Hf O O O O O Hf O O O O O Hf O Hf Hf O Hf O O O Hf O Hf O O O O O Hf O O O La O O La O Gd O O La La O Gd Gd Gd O O O O O O", "tags": "10100011001001011011010010101011010110001111011001101101000110010101100012212221222112122222121212221112112111221111212111212122111122222121112111111111111111111111", "positions_angstrom": [[4.204, 8.178, 11.92], [5.356, 6.507, 5.686], [5.55, 1.577, 8.996], [4.18, 5.397, 5.526], [1.628, 4.806, 5.454], [1.114, 8.47, 7.621], [4.851, 2.368, 10.217], [2.978, 5.639, 12.475], [8.049, 5.33, 5.898], [6.78, 2.412, 8.351], [0.548, 1.985, 12.492], [6.089, 2.103, 5.834], [2.906, 4.525, 7.75], [0.678, 4.292, 11.695], [0.042, 10.028, 5.822], [8.382, 2.134, 12.277], [5.111, 6.844, 11.766], [6.75, 5.894, 5.093], [2.859, 5.6, 8.956], [3.008, 2.734, 12.111], [1.043, 8.726, 6.028], [5.6, 8.125, 9.502], [2.514, 9.02, 5.469], [9.442, 9.755, 8.155], [0.851, 1.37, 9.287], [4.476, 9.098, 7.373], [3.065, 8.41, 10.754], [7.927, 3.803, 6.407], [2.075, 10.336, 12.162], [8.487, 1.21, 6.604], [0.218, 5.503, 10.711], [2.003, 0.21, 9.498], [0.017, 8.71, 8.778], [10.469, 6.65, 11.779], [3.513, 2.834, 5.813], [1.497, 2.941, 11.552], [9.662, 1.3, 11.814], [0.571, 7.324, 5.368], [4.574, 1.642, 6.186], [4.758, 7.742, 8.207], [4.611, 2.756, 11.748], [10.012, 1.166, 10.228], [6.108, 0.198, 9.559], [7.811, 0.364, 17.89], [0.358, 5.767, 5.807], [1.546, 2.678, 9.937], [0.524, 8.955, 10.315], [5.62, 6.753, 7.269], [9.351, 6.058, 8.333], [1.466, 5.798, 9.709], [9.45, 5.103, 9.678], [4.083, 9.208, 5.792], [3.965, 5.121, 10.049], [-0.226, 7.544, 15.486], [9.804, 0.37, 7.026], [9.554, 7.468, 9.045], [4.896, 7.964, 5.067], [0.142, 5.61, 7.428], [4.504, 1.344, 7.791], [9.69, 10.405, 12.609], [-0.167, 6.032, 14.897], [0.369, 1.413, 7.73], [4.37, 0.25, 5.368], [4.286, 5.464, 11.593], [9.456, 5.36, 5.072], [3.374, 7.36, 15.939], [3.315, 7.041, 8.373], [1.966, 9.624, 10.74], [6.253, 9.332, 10.379], [8.207, 6.273, 7.219], [3.06, 4.377, 6.126], [7.349, 2.369, 6.815], [7.445, 9.073, 15.391], [9.662, 4.617, 23.557], [6.166, 7.424, 23.612], [7.732, 9.677, 19.552], [0.916, 8.575, 23.181], [9.664, 9.867, 23.558], [7.913, 3.325, 23.186], [0.946, 5.36, 17.906], [0.914, 7.105, 21.791], [0.912, 4.581, 21.599], [2.663, 4.618, 23.552], [8.983, 7.964, 16.397], [4.854, 0.198, 17.677], [2.664, 0.742, 22.082], [2.781, 3.31, 19.032], [7.916, 8.574, 23.186], [6.161, 2.175, 23.613], [6.163, 0.738, 22.088], [0.914, 3.325, 23.18], [7.912, 1.854, 21.799], [5.987, 3.26, 19.406], [2.665, 5.991, 22.082], [7.829, 4.516, 19.393], [4.422, 9.831, 21.6], [6.124, 0.669, 19.941], [2.665, 7.428, 23.608], [4.419, 4.582, 21.601], [4.414, 3.325, 23.183], [2.716, 5.766, 19.965], [9.638, 0.502, 19.946], [0.822, 9.742, 19.462], [7.915, 7.104, 21.796], [1.211, 7.832, 19.101], [9.306, 8.52, 19.25], [7.913, 4.578, 21.602], [2.544, 6.843, 17.828], [9.919, 6.939, 18.285], [4.52, 8.993, 16.383], [4.417, 7.106, 21.794], [9.662, 0.739, 22.085], [9.675, 5.688, 19.963], [5.056, 2.883, 16.795], [5.225, 9.457, 11.712], [6.245, 5.65, 19.948], [7.913, 9.829, 21.603], [6.203, 1.806, 18.062], [6.163, 4.615, 23.56], [10.112, 3.073, 19.213], [6.083, 7.918, 16.435], [5.25, 1.706, 12.791], [0.912, 9.83, 21.598], [9.579, 1.539, 18.027], [9.667, 7.427, 23.609], [4.519, 9.792, 19.485], [4.418, 8.575, 23.183], [0.912, 1.854, 21.791], [1.103, 4.296, 19.566], [3.09, 4.595, 15.298], [6.135, 8.615, 19.508], [0.871, 7.513, 16.701], [6.165, 5.989, 22.086], [4.415, 1.856, 21.793], [9.663, 5.99, 22.084], [6.164, 9.865, 23.561], [2.665, 9.868, 23.551], [7.793, 8.086, 13.86], [2.662, 2.177, 23.606], [0.517, 0.132, 17.715], [4.433, 4.574, 19.501], [2.623, 0.131, 19.929], [9.664, 2.177, 23.61], [8.377, 5.602, 17.791], [5.24, 5.164, 15.748], [5.201, 4.22, 12.126], [7.944, 2.947, 17.858], [9.127, 4.29, 15.922], [3.574, 8.322, 13.405], [2.13, 6.498, 14.178], [0.314, 8.525, 14.333], [4.19, 5.556, 17.806], [0.301, 0.388, 14.668], [2.718, 2.697, 16.574], [3.644, 8.49, 18.232], [7.121, 1.839, 13.977], [9.174, 8.306, 12.167], [3.818, 0.146, 13.489], [2.616, 0.78, 15.204], [7.716, 9.028, 10.818], [-0.072, 2.364, 16.307], [7.148, 3.795, 14.982], [8.386, 0.362, 15.116], [5.583, 10.089, 14.975]]}, "run_times": ["melt and quench of 2 cells with the learned potential PET-MAD, 64 runs (164 atoms): 2,233 to 5,214 s each on 4 vCPUs (AMD EPYC, Intel Xeon).", "r²SCAN relaxation in VASP, 128 runs (164 atoms): 1,324 to 6,794 s each on 16 vCPUs (AMD EPYC, Intel Xeon).", "HSE06 single point in VASP, 4 runs (164 atoms): 1,535 to 2,508 s each on 16 vCPUs (AMD EPYC)."]}